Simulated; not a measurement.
{"formula": "NbRhIr2", "space_group": "P4/mmm", "property": "surface energy and work function", "of": {"face": "(1 0 0)", "terminations": ["NbIr, with RhIr at 1.95 Å beneath it as cut", "RhIr, with NbIr at 1.95 Å beneath it as cut"]}, "method": {"name": "r²SCAN on a slab", "program": "dft", "known_error": "In our r²SCAN tests, work functions were 0.2 eV too low on average and up to 0.7 (37 faces of 16 crystals), and five elements' mean surface energies within 21% of measurement; compounds' are untested."}, "notes": ["The surface stress is rough: in our test on one face of a metal, it went from 0.8 to 1.9 N/m with the mesh and the thickness.", "The cut breaks 13.3 Ir–Ir (2.75 Å), 13.3 Nb–Ir (2.75 Å), 13.3 Nb–Rh (2.75 Å) and 13.3 Rh–Ir (2.75 Å) bonds per nm², for the two new faces together.", "The slab's two sides differ, so its energy and stress are their means, and any pair of numbers is in the order of the terminations.", "The slab is bare and stoichiometric. A learned potential (PET-OMat) chose its cut and starting positions, from which r²SCAN relaxed it, with its middle held. A reconstruction may have been missed, and no other thickness was tried.", "The values leave out spin–orbit coupling."], "structure": {"cell": {"a": 3.896, "c": 3.873}, "sites": [["Nb", "1a", 0, 0, 0], ["Rh", "1c", 0.5, 0.5, 0], ["Ir", "2e", 0, 0.5, 0.5]], "relaxed_in": "r²SCAN", "starting_structure": "a calculated one from the Alexandria database", "slab": {"atoms": 16, "thickness_A": 15.6, "surface_cell": {"a": 3.87, "b": 3.9, "gamma": 90.0}}}, "values": {"mean_surface_energy_J_per_m2": 3.2, "work_function_eV": [4.95, 4.7], "mean_tensile_surface_stress_averaged_over_directions_N_per_m": 2.9, "outer_atoms_move_out_from_slab_middle_A": [{"Nb": -0.01, "Ir": -0.07}, {"Rh": -0.1, "Ir": -0.13}]}, "ground_state": {"method": "r²SCAN", "program": "dft", "energy_above_hull_meV_per_atom": 3, "magnetic_order": "none"}, "notes_on_the_results": {"notes": ["Another cut of this face gives 3.25 J/m²."]}, "run_times": {"this_property": ["The learned potential PET-OMat, first guess at the structure, which DFT may not use (4 atoms): 10 s on 4 vCPUs (AMD EPYC).", "The learned potential PET-OMat, screening and relaxations of candidate slabs, 3 runs (at most 112 atoms): from 31 s (1 face) to 56 s (13 faces) on 16 vCPUs, summing to 2.0 min.", "r²SCAN relaxation in a fixed cell, 4 runs (cell with vacuum): from 13 s (16 atoms, 100 k-points, 4 steps) to 45 s (32 atoms, 49 k-points, 6 steps) on 16 vCPUs (AMD EPYC), summing to 1.7 min.", "r²SCAN single point, 4 runs: from 12 s (8 atoms, 1,700 k-points) to 52 s (32 atoms, 100 k-points, cell with vacuum) on 16 vCPUs, summing to 2.4 min.", "r²SCAN single point, 4 runs: from 25 s (4 atoms, 3,332 k-points) to 69 s (16 atoms, 196 k-points, cell with vacuum) on 4 vCPUs (Intel Xeon), summing to 3.1 min.", "Together these used 1.9 vCPU-hours.", "These runs were for 4 cuts of its faces together."]}}